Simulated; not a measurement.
{"material": "amorphous SiO₂/largely crystalline HfO₂ with an oxide layer of 75% Te and 25% Dy", "family": "dipole layers between amorphous silica and largely crystalline hafnia", "design": {"dopant": "Te", "codopant": "Dy", "share": 25}, "added_cations_1e14_per_cm2": {"Dy": 1.81, "Te": 5.44}, "method": "Learned potentials made this structure. NEP89 quenched the two films, and PET-MAD relaxed them, and then, with every mass set to 25 u, melted the middle of the stack at 5000 K, held it at 3200 K for 4.5 ps, cooled it to 1400 K in 9 ps and then to 100 K, and relaxed it. r²SCAN in our DFT code at 500 eV (PAW, Γ point, dipole correction) then relaxed it for up to 12 steps, towards 0.12 eV/Å. Atoms tagged 0 stayed where the potentials put them, and those tagged 2 moved as one body. The undoped stacks' and crystalline oxides' values were calculated beforehand in our DFT code, with the same PAW files. A threshold shift is the vacuum step of a blank, which is the same stack with a layer of HfO₂, less this stack's. The learned potential is poor for open 4f shells, so it melted Y in place of Dy, and only the DFT relaxation tells the two apart. There Dy is trivalent, with its 4f electrons held in the core, so their levels are left out of the gap.", "check_against_measurements": "This method missed its check: for six elements, differences between mean shifts were 0.32 V off, where 0.25 was allowed and predicting no change gives 0.44. That supports a large change's direction, and not its size. The other quantities are unchecked. Measured with Dy alone, in other stacks: about −0.25 V from a 1 nm cap, of which an unknown share reached the interface (Van Elshocht et al., Journal of Vacuum Science and Technology B 27, 209, 2009). No measured shift was compared for Te.", "limits": "There is no silicon channel, gate metal or fixed charge, and the layer was put at the interface by hand. The potentials have no explicit long-range electrostatics. PET-MAD's energies favour large dipoles more than r²SCAN's do, so it probably exaggerates differences between layers. The slab's free faces can set its gap. The melt's height is fixed by an assumed volume for each oxide, which the added thickness mostly repeats.", "note": "This is one small glass. Its step scatters from glass to glass by 0.6 to 1.2 V, depending on the layer, so only the mean of many is a prediction. A state's shares are as our DFT code divides it among the atoms, and another division would give other shares.", "caution": "Some of these results are doubtful; see the notes after them.", "zero_of_the_shifts": "The blank only adds HfO₂ to HfO₂, which should shift nothing, yet its vacuum step lies 0.26 ± 0.05 V from that of the stack with no layer, for an unknown cause. So the zero of these shifts is unsure by about that much, and those from the blank were mostly more negative than the measured ones.", "threshold_shift_of_all_cells_V": {"mean": -0.775, "standard_error": 0.076, "cells": 127, "mean_from_the_stack_with_no_layer": -0.503}, "r2SCAN": {"vacuum_step_hafnia_less_silica_eV": -0.676, "slab_gap_eV": 3.444, "highest_filled_state_shares": {"O": 0.92, "Si": 0.04, "Hf": 0.0, "Te": 0.04, "Dy": 0.0}, "lowest_empty_state_shares": {"O": 0.41, "Si": 0.01, "Hf": 0.01, "Te": 0.55, "Dy": 0.03}, "threshold_shift_V": -1.268, "largest_force_left_eV_per_angstrom": 0.083, "dopants": {"Dy": {"effective_coordination_number": 5.12, "oxygen_bond_angstrom": 2.243, "share_of_its_oxygens_on_Si": 0.27, "share_of_its_oxygens_on_Hf": 0.45}, "Te": {"effective_coordination_number": 3.2, "oxygen_bond_angstrom": 1.908, "share_of_its_oxygens_on_Si": 0.17, "share_of_its_oxygens_on_Hf": 0.5}}, "Si_O_Si_bridges": 45, "oxygens_on_one_Si": 6, "O_O_bonds": 0}, "structure_from_the_learned_potentials": {"cell_angstrom": [10.5, 10.5, 30.0], "elements": "O O O O O Si Si O Si Si Si Si O O O O O O Si O O O Si O Si Si O Si Si O O O O O O Si O O O O Si O O O O Si Si Si O O O Si Si Si O O O O O O O Si O O O Si O O Si Si O O Hf Hf O Hf Hf O Hf O O O O O Hf O O O O Hf O O Hf Hf Hf Hf Hf O Hf O O Hf Hf O O O O O O O O Hf O O Hf O Hf O O O O O Hf O O Hf O O O O O Hf O O O O Hf O Hf O O O Hf O O O O O O Te O O Te Te Te O O O Dy Dy O O O O Te Te O", "tags": "11100010101011010011110001001100010111001110101101010011110111000111000021212112221112111112212111112221211122222222222121111112212221112112122211111111111111111111111", "positions_angstrom": [[5.764, 0.122, 17.373], [1.704, 7.623, 10.078], [10.263, 6.692, 13.969], [3.056, 2.138, 5.331], [9.836, 2.84, 7.624], [6.588, 8.017, 8.581], [6.341, 6.565, 14.244], [6.633, 6.939, 7.377], [1.648, 9.034, 9.256], [5.746, 5.693, 6.889], [6.813, 3.372, 11.031], [9.728, 3.36, 6.07], [0.305, 8.791, 8.322], [5.957, 3.352, 12.419], [7.892, 8.933, 8.426], [9.103, 1.821, 14.434], [4.562, 0.267, 6.499], [6.863, 2.815, 7.564], [7.478, 6.46, 11.263], [1.267, 2.073, 14.068], [8.088, 2.328, 10.97], [6.756, 7.332, 10.063], [1.737, 2.535, 6.165], [1.404, 1.349, 7.241], [3.181, 6.99, 6.744], [1.996, 6.279, 9.244], [0.522, 5.616, 8.573], [4.098, 9.515, 7.365], [10.423, 6.865, 12.434], [10.032, 0.66, 12.021], [2.936, 9.624, 8.517], [5.341, 8.984, 8.254], [10.031, 4.957, 6.195], [10.056, 3.172, 12.358], [1.696, 6.51, 6.343], [10.309, 2.857, 13.973], [1.306, 10.103, 10.425], [5.448, 5.168, 14.281], [3.284, 7.019, 8.379], [5.412, 4.876, 8.25], [4.787, 4.179, 13.207], [0.086, 1.966, 9.822], [7.296, 4.896, 10.825], [1.871, 3.975, 6.933], [2.995, 7.311, 15.916], [6.883, 3.196, 5.969], [2.376, 4.838, 11.615], [2.562, 2.303, 13.142], [3.531, 8.483, 6.242], [2.16, 3.252, 11.883], [0.426, 2.668, 5.209], [0.008, 9.745, 11.343], [5.512, 3.273, 8.364], [0.095, 1.511, 8.197], [0.122, 8.143, 16.523], [7.706, 6.202, 15.086], [2.642, 5.047, 10.03], [2.994, 0.837, 12.547], [6.562, 4.777, 5.84], [1.523, 9.483, 14.381], [9.081, 6.66, 11.488], [9.349, 9.427, 8.76], [9.449, 0.382, 8.099], [4.343, 6.039, 6.164], [8.344, 2.953, 5.362], [9.707, 2.098, 11.193], [5.73, 2.885, 9.909], [9.268, 9.419, 10.374], [0.892, 5.282, 7.035], [4.426, 1.811, 6.122], [4.299, 2.592, 7.545], [5.72, 2.302, 5.274], [7.35, 1.75, 24.361], [0.333, 2.69, 20.644], [2.097, 0.606, 24.78], [0.353, 7.968, 20.622], [3.849, 1.756, 24.36], [7.343, 9.411, 19.28], [9.121, 0.118, 19.402], [2.094, 5.86, 24.788], [0.346, 3.009, 22.782], [9.097, 8.299, 24.73], [5.619, 4.148, 21.124], [1.14, 5.815, 11.973], [3.816, 2.702, 20.656], [5.602, 0.606, 24.784], [2.073, 4.131, 21.083], [9.059, 1.593, 20.824], [2.143, 9.401, 21.008], [7.335, 2.785, 20.681], [0.262, 9.335, 19.172], [0.344, 5.535, 22.974], [3.844, 7.01, 24.358], [2.032, 0.151, 19.299], [9.097, 9.667, 23.251], [5.63, 5.307, 19.363], [7.364, 8.018, 20.682], [9.08, 4.121, 21.142], [9.123, 5.391, 19.47], [9.096, 6.858, 20.92], [9.094, 5.858, 24.791], [0.346, 1.752, 24.361], [5.598, 9.671, 23.255], [4.064, 9.185, 19.004], [5.596, 5.862, 24.787], [2.191, 10.038, 17.214], [7.388, 6.666, 19.117], [0.366, 1.306, 19.045], [7.349, 0.284, 22.963], [5.596, 3.048, 24.735], [9.098, 3.044, 24.743], [2.096, 9.673, 23.252], [2.094, 8.301, 24.724], [0.346, 8.261, 22.771], [7.347, 7.007, 24.36], [0.346, 0.288, 22.965], [9.096, 4.417, 23.268], [7.356, 3.007, 22.782], [5.593, 8.302, 24.73], [0.333, 6.547, 19.142], [3.848, 8.262, 22.772], [8.903, 5.665, 17.328], [1.981, 5.287, 19.347], [3.883, 4.105, 19.175], [3.821, 1.235, 19.156], [5.578, 0.155, 19.507], [2.238, 6.845, 20.688], [7.352, 8.256, 22.774], [3.846, 5.534, 22.975], [5.56, 9.373, 21.156], [3.85, 0.288, 22.968], [5.597, 4.422, 23.266], [2.099, 3.047, 24.735], [2.066, 1.606, 20.868], [0.275, 4.065, 19.18], [7.255, 1.442, 19.028], [0.345, 7.009, 24.357], [9.297, 9.506, 14.539], [3.85, 8.054, 20.66], [9.096, 0.601, 24.781], [9.108, 9.368, 21.124], [7.349, 5.534, 22.974], [2.094, 4.42, 23.264], [3.849, 3.01, 22.778], [10.336, 4.059, 14.959], [5.603, 1.628, 20.932], [3.804, 5.158, 12.335], [6.896, 0.424, 15.121], [3.809, 3.052, 13.888], [7.443, 6.848, 16.926], [1.86, 5.151, 17.192], [5.995, 5.645, 17.245], [8.201, 0.243, 13.769], [7.207, 1.297, 16.892], [3.149, 9.648, 13.451], [8.733, 0.264, 17.285], [5.621, 7.715, 15.104], [0.34, 8.455, 12.207], [4.212, 9.081, 16.65], [0.095, 5.97, 15.886], [6.7, 6.827, 12.659], [4.131, 10.3, 14.841], [7.345, 4.145, 19.202], [3.8, 6.468, 18.438], [3.618, 5.708, 16.634], [0.51, 9.864, 16.071], [5.475, 6.846, 20.682]]}, "structure_after_r2SCAN": {"cell_angstrom": [10.5, 10.5, 30.0], "elements": "O O O O O Si Si O Si Si Si Si O O O O O O Si O O O Si O Si Si O Si Si O O O O O O Si O O O O Si O O O O Si Si Si O O O Si Si Si O O O O O O O Si O O O Si O O Si Si O O Hf Hf O Hf Hf O Hf O O O O O Hf O O O O Hf O O Hf Hf Hf Hf Hf O Hf O O Hf Hf O O O O O O O O Hf O O Hf O Hf O O O O O Hf O O Hf O O O O O Hf O O O O Hf O Hf O O O Hf O O O O O O Te O O Te Te Te O O O Dy Dy O O O O Te Te O", "tags": "11100010101011010011110001001100010111001110101101010011110111000111000021212112221112111112212111112221211122222222222121111112212221112112122211111111111111111111111", "positions_angstrom": [[5.612, -0.009, 17.502], [1.708, 7.631, 10.081], [10.171, 6.709, 13.998], [3.056, 2.138, 5.331], [9.836, 2.84, 7.624], [6.588, 8.017, 8.581], [6.308, 6.554, 14.305], [6.633, 6.939, 7.377], [1.644, 9.043, 9.267], [5.746, 5.693, 6.889], [6.786, 3.377, 11.052], [9.728, 3.36, 6.07], [0.311, 8.797, 8.32], [5.913, 3.321, 12.426], [7.892, 8.933, 8.426], [9.045, 1.834, 14.456], [4.562, 0.267, 6.499], [6.863, 2.815, 7.564], [7.463, 6.47, 11.301], [1.217, 2.105, 14.113], [8.067, 2.344, 10.968], [6.748, 7.342, 10.079], [1.737, 2.535, 6.165], [1.404, 1.349, 7.241], [3.181, 6.99, 6.744], [1.996, 6.281, 9.259], [0.522, 5.616, 8.573], [4.098, 9.515, 7.365], [10.398, 6.88, 12.472], [9.992, 0.661, 12.015], [2.936, 9.624, 8.517], [5.341, 8.984, 8.254], [10.031, 4.957, 6.195], [10.03, 3.167, 12.366], [1.696, 6.51, 6.343], [10.251, 2.863, 13.986], [1.294, 10.108, 10.434], [5.472, 5.124, 14.311], [3.284, 7.019, 8.379], [5.412, 4.876, 8.25], [4.771, 4.16, 13.246], [0.07, 1.972, 9.821], [7.262, 4.907, 10.864], [1.871, 3.975, 6.933], [2.896, 7.21, 16.007], [6.883, 3.196, 5.969], [2.358, 4.844, 11.663], [2.528, 2.306, 13.204], [3.531, 8.483, 6.242], [2.151, 3.251, 11.929], [0.426, 2.668, 5.209], [-0.005, 9.75, 11.362], [5.512, 3.273, 8.364], [0.095, 1.511, 8.197], [-0.002, 8.136, 16.581], [7.643, 6.213, 15.228], [2.62, 5.059, 10.073], [2.956, 0.81, 12.688], [6.562, 4.777, 5.84], [1.465, 9.477, 14.514], [9.071, 6.678, 11.494], [9.351, 9.424, 8.763], [9.449, 0.382, 8.099], [4.343, 6.039, 6.164], [8.344, 2.953, 5.362], [9.684, 2.097, 11.197], [5.719, 2.893, 9.909], [9.275, 9.405, 10.372], [0.892, 5.282, 7.035], [4.426, 1.811, 6.122], [4.299, 2.592, 7.545], [5.72, 2.302, 5.274], [7.152, 1.578, 24.514], [0.14, 2.547, 20.791], [1.899, 0.434, 24.933], [0.162, 7.821, 20.775], [3.652, 1.585, 24.513], [7.155, 9.258, 19.43], [8.942, -0.03, 19.558], [1.896, 5.688, 24.941], [0.149, 2.838, 22.934], [8.899, 8.128, 24.882], [5.416, 3.998, 21.249], [1.133, 5.836, 12.027], [3.626, 2.563, 20.8], [5.404, 0.434, 24.936], [1.87, 3.979, 21.218], [8.866, 1.438, 20.972], [1.959, 9.247, 21.168], [7.142, 2.641, 20.829], [0.09, 9.194, 19.333], [0.147, 5.363, 23.126], [3.647, 6.838, 24.511], [1.848, 0.015, 19.472], [8.9, 9.496, 23.404], [5.429, 5.162, 19.491], [7.165, 7.868, 20.833], [8.889, 3.966, 21.28], [8.931, 5.251, 19.617], [8.891, 6.701, 21.067], [8.897, 5.686, 24.944], [0.148, 1.581, 24.514], [5.401, 9.499, 23.408], [3.872, 9.052, 19.142], [5.399, 5.69, 24.94], [2.028, 9.938, 17.342], [7.182, 6.523, 19.256], [0.185, 1.166, 19.199], [7.152, 0.113, 23.116], [5.399, 2.876, 24.888], [8.9, 2.873, 24.896], [1.898, 9.502, 23.404], [1.896, 8.129, 24.877], [0.148, 8.089, 22.924], [7.15, 6.835, 24.513], [0.148, 0.116, 23.118], [8.899, 4.245, 23.421], [7.159, 2.836, 22.935], [5.395, 8.13, 24.883], [0.135, 6.413, 19.304], [3.65, 8.09, 22.925], [8.736, 5.621, 17.47], [1.776, 5.147, 19.475], [3.675, 3.97, 19.31], [3.637, 1.105, 19.305], [5.393, 0.014, 19.66], [2.071, 6.692, 20.798], [7.154, 8.085, 22.926], [3.648, 5.362, 23.128], [5.366, 9.223, 21.299], [3.653, 0.116, 23.12], [5.399, 4.25, 23.418], [1.901, 2.876, 24.888], [1.878, 1.452, 21.024], [0.086, 3.923, 19.314], [7.064, 1.293, 19.183], [0.147, 6.837, 24.51], [9.228, 9.527, 14.541], [3.661, 7.92, 20.82], [8.898, 0.429, 24.934], [8.915, 9.204, 21.267], [7.151, 5.362, 23.127], [1.896, 4.249, 23.417], [3.651, 2.838, 22.931], [10.254, 4.087, 14.947], [5.414, 1.473, 21.086], [3.794, 5.151, 12.376], [6.842, 0.406, 15.239], [3.782, 3.052, 13.941], [7.24, 6.746, 17.09], [1.636, 5.136, 17.292], [5.835, 5.5, 17.338], [8.104, 0.27, 13.856], [7.043, 1.177, 17.062], [3.09, 9.623, 13.595], [8.567, 0.154, 17.444], [5.523, 7.676, 15.135], [0.342, 8.466, 12.234], [4.032, 8.978, 16.797], [-0.14, 5.966, 15.945], [6.715, 6.82, 12.719], [4.025, 10.252, 15.017], [7.153, 4.0, 19.338], [3.655, 6.319, 18.515], [3.406, 5.585, 16.733], [0.404, 9.85, 16.167], [5.265, 6.69, 20.807]]}, "notes_on_the_results": {"known_limit": "Where our DFT code holds a lanthanide's 4f shell in the core, it uses pslibrary's PAW files with an added f projector. That projector was set by agreement with VASP, so a repeat in VASP isn't wholly independent. "}, "run_times": ["melt and quench of 2 cells with the learned potential PET-MAD, 64 runs (167 atoms): 2,079 to 9,464 s each on 4 vCPUs (AMD EPYC, Intel Xeon).", "r²SCAN relaxation in our DFT code, 127 runs (167 atoms): 166 to 764 s each on 16 vCPUs (AMD EPYC, Intel Xeon).", "HSE06 single point in our DFT code, 4 runs (167 atoms): 463 to 773 s each on 16 vCPUs (AMD EPYC)."]}